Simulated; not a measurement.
{"property": "core-level binding energies and their shifts (XPS)", "surface": "hydroxylated hexagonal La₂O₃(0001), with 10.0 OH per nm²", "species": "MoF6 (molybdenum hexafluoride), adsorbed whole. Its Mo is bonded to 1 O of the surface; 1 of its F is bonded to 1 La of the surface; 1 of its F is bonded to 2 La of the surface. It accepts 5 hydrogen bonds. Within the slab 1 O–H bond opened and 1 O–H bond formed.", "structure_from": "r²SCAN+rVV10 in our DFT code relaxed it, after a search with a learned potential. It's the lowest structure found in which the adsorbate stays whole, and its reactions, which may lead lower, weren't searched for. In that functional it lies at -3.59 eV from the clean slab and the free adsorbate.", "series": ["Core levels after adsorption of compounds of Mo on hydroxylated hexagonal La₂O₃(0001), with 10.0 OH per nm², changing the ligands", "Core levels after adsorption of the compounds MF6 on hydroxylated hexagonal La₂O₃(0001), with 10.0 OH per nm², changing the central atom M", "Core levels after adsorption of MoF6 on hydroxylated crystalline oxides, changing the oxide"], "slab": "The slab was cut from the bulk crystal, with 2 layers of five planes, of which the lowest is held. Water was split on it, at places that were sought with the learned potential PET-MAD and ranked in r²SCAN+rVV10. Its top layer is an oxyhydroxide, with one OH in twelve buried. Its back is bare and relaxed. Here its cell has 60 O, 36 La, 12 H, Mo and 6 F in all, on 1.20 nm², which makes 0.83 of the added species per nm². The ending has many forms. This is the lowest that a search found in this cell, and an adsorbate may bring about a lower one. The clean face is metastable, as a rearranged form of a slab of 108 atoms lies about 0.2 eV lower in r²SCAN+rVV10.", "definition": "A binding energy is the energy that takes one electron out of that atom's core shell, with the other electrons relaxed and the nuclei held, as in the main line of an X-ray photoelectron spectrum (XPS). It counts from the clean face's vacuum level, with the substrate's own lines held where they are on the clean face, as spectra are aligned in practice. A measured spectrum counts from the sample's Fermi level, and so lies several eV lower, so it's the distances between the lines here, the substrate's included, that compare with one. A shift is this line less the other, so that a positive one is a higher binding energy. Its initial-state part is the change in the depth of the shell's Kohn–Sham level without a hole, and its final-state part is the rest, which is negative where the hole is better screened. Satellites, multiplets and vibrations are left out.", "method": "Plane-wave PAW DFT in VASP 6.6.1, in r²SCAN, HSE06 and PBEsol, all on that one structure, with a cutoff of 450 eV, real-space projectors, Gaussian smearing of 0.05 eV, the Γ point, and the Coulomb kernel cut off across the vacuum. The PAW files are O, La, H, Mo_sv and F. Each energy is the difference of two self-consistent total energies, with and without the hole (ΔSCF). The hole is spherical and has no spin, and the rest of the core is frozen. The runs have no spin. The electron leaves the slab. Our own classical correction turns the thin slab, with a hole in every cell, into a thick solid with one hole. It treats the hole as a charge in a layered dielectric (after Komsa and Pasquarello, Phys. Rev. Lett. 110, 095505, 2013), whose permittivity is the slab's own answer to a field in r²SCAN. With a hole the bands' fillings are held, with few or no empty bands, so VASP's warnings of too few bands and of their order are expected. The energy is minimised until a step gains under 3 meV, or for at most 16 steps (twice, if those still gain over 30), in PBEsol from the ground state's orbitals, and then in each other functional from the last one's. That aims at the state which grows out of the ground state, though where the hole pulls an empty level down, electrons can drift into it. Charges are Bader's, from critic2, and count the hole's own. They're only a rough guide to a shift, since a hole makes its atom's basin swell, and the border between two atoms of one element moves easily. So a species' gain of Bader electrons overstates what the hole draws from the slab, most of all where its atom is bonded to the surface. A bond here is a distance within about 0.4 Å of the sum of two covalent radii.", "scale": "", "known_errors": "Our lab check was on OH, water and small molecules on oxides, half of them on TiO₂. r²SCAN missed 14 measured shifts between two lines of one element in one sample by 0.30 eV on average, or 11% of their mean size (HSE06 by 0.31 eV and PBEsol by 0.29 eV), and by 1.1 at most, and had the right sign in 14 of the 14 of 0.2 eV or more. It missed 4 distances between lines of unlike elements by 0.34 eV on average, or 0.16% (HSE06 by 0.26 eV and PBEsol by 0.53 eV), and by 0.5 at most. That met our own marks. It had no case like this one, with such a species on this sort of substrate, so these values' errors may be larger. A transition metal's own line in a compound is less sure: r²SCAN missed 6 measured shifts of Ti, Cr, Fe and Co between gases by 0.45 eV on average, or 18% (HSE06 by 0.30 eV). The scale of Mo is set in a metallic crystal, and carries over to other materials less well. On such scales r²SCAN's binding energies of gases were off from measurements by -0.1 to +0.1 eV for Sn, -1.2 to -0.3 eV for Ti, -1.1 to -0.3 eV for Cr, +0.3 to +0.4 eV for Fe and +0.2 to +0.9 eV for Co (at most 0.3%), and no other element was tested. A distance between such a line and another element's has that error too, and shifts between like compounds should be surer. On the molecules by which we chose the PAW files, r²SCAN's shifts differed on average from those of all-electron PySCF, whose whole core relaxes, by 0.17 eV for Mo (3%; 4 molecules; 0.04 eV in the final-state part alone), 0.03 eV for F (3%; 8 molecules; 0.01 eV in the final-state part alone) and 0.03 eV for O (2%; 8 molecules; 0.05 eV in the final-state part alone). In tests on a few insulators and semiconductors, a line moved by 0.03 eV on average and 0.16 at most with the holes twice as far apart, at the same coverage (21 holes, in PBEsol); by 0.03 eV on average and 0.10 at most with a thicker slab (9 holes, in PBEsol); by 0.01 eV on average and 0.08 at most with a finer k-mesh (15 holes, in PBEsol); by 0.03 eV on average and 0.13 at most with a cutoff of 600 eV and exact projectors (9 holes, in r²SCAN). Between our thin slabs of one compound, the distance of the substrate's own lines from each other varies by up to about 0.4 eV (0.7 in SrTiO₃). No shift of a surface species from a free molecule was checked against measurements, and such a one also has the error of the face's vacuum level. The lines are for this coverage, and include the field of the species in the other cells. In three PBEsol tests outside metals, a quarter of the coverage moved a line by 0.14 to 0.37 eV, or 14 to 27% of the species' change to the vacuum level. A line also depends on its structure: bonds 0.02 Å shorter moved one molecule's Hf 4f by 0.22 eV.", "not_calculated": "La's line, which charge transfer splits in two.", "substrate": {"about": "Its own lines are of a hole on one atom near the clean slab's middle, which is only 6 Å under its outermost atoms, moved by their initial-state shifts to the mean of that element's atoms there.", "doubt": "The energy of the hole in O was slow to settle, so such a line, and the shifts from it, are less sure.", "binding_energy_eV": {"O 1s": {"r²SCAN": 532.08, "HSE06": 532.0, "PBEsol": 532.34}}, "standard_deviation_of_those_atoms'_levels_in_r²SCAN_eV": {"O": 0.11}, "electronic_permittivity_in_the_slab's_middle_in_r²SCAN": 4.2, "change_of_the_vacuum_level_from_the_clean_face's_in_r²SCAN_eV": 1.45}, "lines": [{"line": "Mo 3d5/2", "atom": "Mo1", "which_is": "Mo in MoF6, bonded to 6 F, and to O of the surface", "atoms_like_it_with_itself": 1, "bond_lengths_ang": {"F": [1.88, 1.9, 1.91, 1.91, 2.04, 2.06], "surface O": [1.76]}, "height_over_the_clean_face's_outermost_heavy_atom_ang": 1.3, "rerun": "So r²SCAN and HSE06 were run again from r²SCAN's own ground state, which stops sooner, with less of that transfer, and those are the values here. Where a transfer is real, the first value may be the better one. PBEsol's correction for the images takes the new dipole too. At first r²SCAN gave 237.21 eV.", "doubt": "Its energy was slow to settle, as La₂O₃'s is without a hole too, and so is a little less sure.", "binding_energy_eV": {"r²SCAN": 237.5, "HSE06": null, "PBEsol": 236.86}, "why_null": {"HSE06": "Its electrons went on drifting, and so no longer fit the correction for the hole's images, which is r²SCAN's."}, "shifts": [{"from": "free MoF6's Mo bonded to 6 F", "eV": {"r²SCAN": -6.17, "PBEsol": -6.05}, "initial-state_part_in_r²SCAN_eV": -3.37, "final-state_part_in_r²SCAN_eV": -2.8}], "in_r²SCAN": {"bader_charge_without_and_with_the_hole_e": [3.05, 2.71], "species'_gain_of_bader_electrons_with_the_hole": 0.81, "correction_for_the_hole's_images_already_included_eV": 2.91}}, {"line": "F 1s", "atom": "F2", "which_is": "F in MoF6, bonded to Mo, and to 2 La of the surface", "atoms_like_it_with_itself": 1, "bond_lengths_ang": {"Mo": [2.06], "surface La": [2.74, 2.76]}, "height_over_the_clean_face's_outermost_heavy_atom_ang": 0.1, "doubt": "Its energy was slow to settle, as La₂O₃'s is without a hole too, and so is a little less sure.", "binding_energy_eV": {"r²SCAN": 688.19, "HSE06": 688.17, "PBEsol": 688.12}, "shifts": [{"from": "free MoF6's F bonded to Mo", "eV": {"r²SCAN": -4.95, "HSE06": -5.04, "PBEsol": -4.98}, "initial-state_part_in_r²SCAN_eV": -3.77, "final-state_part_in_r²SCAN_eV": -1.18}], "in_r²SCAN": {"bader_charge_without_and_with_the_hole_e": [-0.72, -0.02], "species'_gain_of_bader_electrons_with_the_hole": 0.18, "correction_for_the_hole's_images_already_included_eV": 3.05}}, {"line": "F 1s", "atom": "F3", "which_is": "F in MoF6, bonded to Mo, and to La of the surface", "atoms_like_it_with_itself": 1, "bond_lengths_ang": {"Mo": [2.04], "surface La": [2.55]}, "hydrogen_bonds": ["accepted from O, 2.08 Å from the H", "accepted from O, 2.10 Å from the H"], "height_over_the_clean_face's_outermost_heavy_atom_ang": 0.8, "doubt": "Its energy was slow to settle, as La₂O₃'s is without a hole too, and so is a little less sure.", "binding_energy_eV": {"r²SCAN": 688.31, "HSE06": 688.34, "PBEsol": 688.32}, "shifts": [{"from": "free MoF6's F bonded to Mo", "eV": {"r²SCAN": -4.84, "HSE06": -4.87, "PBEsol": -4.77}, "initial-state_part_in_r²SCAN_eV": -3.69, "final-state_part_in_r²SCAN_eV": -1.15}], "in_r²SCAN": {"bader_charge_without_and_with_the_hole_e": [-0.71, -0.02], "species'_gain_of_bader_electrons_with_the_hole": 0.2, "correction_for_the_hole's_images_already_included_eV": 3.11}}, {"line": "F 1s", "atom": "F4", "which_is": "F in MoF6, bonded to Mo", "atoms_like_it_with_itself": 4, "bond_lengths_ang": {"Mo": [1.91]}, "hydrogen_bonds": ["accepted from O, 2.00 Å from the H"], "height_over_the_clean_face's_outermost_heavy_atom_ang": 1.8, "doubt": "Its energy was slow to settle, as La₂O₃'s is without a hole too, and so is a little less sure.", "binding_energy_eV": {"r²SCAN": 688.51, "HSE06": 688.64, "PBEsol": 688.56}, "shifts": [{"from": "free MoF6's F bonded to Mo", "eV": {"r²SCAN": -4.63, "HSE06": -4.57, "PBEsol": -4.54}, "initial-state_part_in_r²SCAN_eV": -3.31, "final-state_part_in_r²SCAN_eV": -1.32}], "in_r²SCAN": {"bader_charge_without_and_with_the_hole_e": [-0.62, 0.03], "species'_gain_of_bader_electrons_with_the_hole": 0.28, "range_of_the_like_atoms'_initial-state_shifts_from_this_one_eV": [-0.21, 0.17], "correction_for_the_hole's_images_already_included_eV": 3.22}}, {"line": "O 1s", "atom": "O5", "which_is": "surface O bonded to 3 La, and to Mo of the species", "atoms_like_it_with_itself": 1, "bond_lengths_ang": {"La": [2.7, 2.71, 3.05], "species Mo": [1.76]}, "height_over_the_clean_face's_outermost_heavy_atom_ang": -0.3, "rerun": "So r²SCAN and HSE06 were run again from r²SCAN's own ground state, which stops sooner, with less of that transfer, and those are the values here. Where a transfer is real, the first value may be the better one. PBEsol's correction for the images takes the new dipole too. At first r²SCAN gave 535.02 eV.", "doubt": "Its energy was slow to settle, as La₂O₃'s is without a hole too, and so is a little less sure.", "binding_energy_eV": {"r²SCAN": 535.25, "HSE06": null, "PBEsol": 535.24}, "why_null": {"HSE06": "Its electrons went on drifting, and so no longer fit the correction for the hole's images, which is r²SCAN's."}, "shifts": [{"from": "the substrate's own line", "eV": {"r²SCAN": 3.17, "PBEsol": 2.9}, "initial-state_part_in_r²SCAN_eV": 2.91, "final-state_part_in_r²SCAN_eV": 0.26}], "in_r²SCAN": {"bader_charge_without_and_with_the_hole_e": [-0.98, -0.66], "correction_for_the_hole's_images_already_included_eV": 3.14}}, {"line": "O 1s", "atom": "O6", "which_is": "surface O bonded to 2 H and 2 La", "atoms_like_it_with_itself": 1, "bond_lengths_ang": {"H": [0.97, 1.02], "La": [2.6, 2.83]}, "hydrogen_bonds": ["donated to O, 1.53 Å from the H", "donated to F, 1.86 Å from the H"], "height_over_the_clean_face's_outermost_heavy_atom_ang": 0.2, "doubt": "Its energy was slow to settle, as La₂O₃'s is without a hole too, and so is a little less sure.", "binding_energy_eV": {"r²SCAN": 536.43, "HSE06": 536.45, "PBEsol": 536.32}, "shifts": [{"from": "the substrate's own line", "eV": {"r²SCAN": 4.35, "HSE06": 4.45, "PBEsol": 3.98}, "initial-state_part_in_r²SCAN_eV": 2.34, "final-state_part_in_r²SCAN_eV": 2.01}], "in_r²SCAN": {"bader_charge_without_and_with_the_hole_e": [-1.36, -0.87], "correction_for_the_hole's_images_already_included_eV": 3.04}}], "agreement_of_the_functionals": {"shifts_whose_sign_they_agree_on": 6, "shifts_whose_sign_they_disagree_on": 0, "their_mean_span": "0.19 eV, or 4% of the shifts' mean size"}, "clean_face's_top_atoms'_binding_energies_in_r²SCAN_eV": ["O bonded to H and 2 La, 0.0 Å deep: 534.17", "O bonded to H and 3 La, 0.3 Å deep: 534.66", "O bonded to 4 La, 2.4 Å deep: 532.16", "O bonded to 6 La, 3.3 Å deep: 531.82", "O bonded to 5 La, 3.2 Å deep: 531.90"], "structure": {"about": "In Å, with z along the outward normal. The atoms with lines are numbered, and the rest of the species and the slab's nearest atoms follow.", "cell_ang": [[11.786, 0.0, 0.0], [-5.893, 10.207, 0.0], [0.0, 0.0, 25.0]], "atoms": ["Mo1 0.00 0.00 0.00", "F2 1.02 1.39 -1.13", "F3 -1.31 1.47 -0.52", "F4 0.12 -1.82 0.56", "O5 -0.42 -0.56 -1.61", "O6 -3.50 -0.31 -1.11", "F -1.62 -0.35 0.92", "F 1.86 -0.37 0.24", "F 0.31 1.26 1.35", "H -2.98 -0.06 -0.33", "H -4.50 -0.36 -0.87", "H 2.72 -0.64 -1.26", "H -0.81 -3.00 -0.75", "H -3.01 2.44 -1.21", "H -0.90 3.52 -0.68", "O -5.98 -0.23 -1.23", "La -0.92 1.70 -3.03", "La -2.76 -1.95 -2.98", "O 2.90 -0.61 -2.22", "La 1.10 -2.19 -3.13", "O -0.95 -3.23 -1.68", "O -0.86 3.97 -1.53", "La 3.00 1.67 -3.03", "O -3.25 2.61 -2.13", "H -4.80 -2.78 -0.65", "La -4.88 1.10 -3.14", "O 1.05 2.75 -3.65", "H 2.82 3.66 -0.54", "O -4.82 -3.03 -1.58", "H 2.90 -3.18 -0.66", "O -4.84 -1.23 -3.80", "O 2.92 3.87 -1.48", "H -6.56 0.15 -0.57"]}, "run_times": ["the ground state of a slab in VASP, in PBEsol and then r²SCAN and then HSE06, with its answer to a field (115 atoms): 4,311 s on 16 vCPUs (AMD EPYC).", "a core hole of a slab in VASP, in PBEsol and then r²SCAN and then HSE06, 6 runs (115 atoms): 2,367 to 5,049 s each on 16 vCPUs (AMD EPYC, Intel Xeon).", "a core hole of a slab in VASP, in r²SCAN and then HSE06, 2 runs (115 atoms): 4,803 to 5,910 s each on 16 vCPUs (AMD EPYC, Intel Xeon)."]}